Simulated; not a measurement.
{"series": "insertion in a surface bond, as the face changes (reaction: SiCl₂(g) + Cl* → SiCl₃*; crystal: Ge; cover of the other sites: Cl; at a surface Ge atom)", "what_changes": "the face", "about": "These values are gathered from the members' own records, and the series may have further members that aren't given here. A pair of members is compared in the methods that have both. The methods disagree on it if two put it in opposite orders, each by more than any stated margin, and it's otherwise too close to tell if one is within that margin. Signs are counted likewise. A percentage is null where the mean size is within the margin. Agreement between methods doesn't show that they're right.", "quantities": [{"quantity": "the barrier from the lowest earlier minimum on the surface to the saddle, in eV", "methods_and_checks": ["Plane-wave PAW DFT on slabs in the DFT code, with no zero-point terms. A learned potential proposed the structures, r²SCAN+rVV10 converged them, and any other method is a single point on those. This sort of step hasn't been checked against measurements. Where 17 of our saddles' energies from the gas were set against experiments, mostly for small molecules on silicon and metals, r²SCAN+rVV10 was off by 0.38 eV on average (70% of their mean size), and too low in 16. On the same structures the error was 0.30 eV (55%) in rev-vdW-DF2, 0.28 eV (51%) in RPBE. RPBE has no dispersion term, so can put a state that dispersion binds, as it does a large adsorbed molecule, far too high. The methods' agreement is therefore also counted without it. A value “on a cluster” is a hybrid's on the slab, corrected to the named method on a cluster that is cut from it, and so isn't independent of that hybrid's."], "members": [{"member": "(001)-2×1", "r²SCAN+rVV10": 0.09, "CCSD(T) on a cluster": 0.27, "HSE06-D3(BJ)": 0.09, "rev-vdW-DF2": 0.11, "RPBE": 0.48, "ωB97M-V": 0.24}, {"member": "(110)", "r²SCAN+rVV10": 0.47, "CCSD(T) on a cluster": 0.73, "HSE06-D3(BJ)": 0.5, "rev-vdW-DF2": 0.45, "RPBE": 0.88, "ωB97M-V": 0.72}, {"member": "(111)", "r²SCAN+rVV10": 0.43, "CCSD(T) on a cluster": 0.63, "HSE06-D3(BJ)": 0.4, "rev-vdW-DF2": 0.46, "RPBE": 1.02, "ωB97M-V on a cluster": 0.59}], "agreement": {"margin": 0.03, "all methods but CCSD(T) on a cluster and RPBE and ωB97M-V on a cluster": {"on_each_member's_sign": {"agree": 3, "disagree": 0}, "on_each_pair's_order": {"agree": 2, "disagree": 0, "too_close_to_tell": 1}}, "all methods": {"on_each_member's_sign": {"agree": 3, "disagree": 0}, "on_each_pair's_order": {"agree": 2, "disagree": 1}}, "HSE06-D3(BJ) against r²SCAN+rVV10": {"on_each_member's_sign": {"agree": 3, "disagree": 0}, "on_each_pair's_order": {"agree": 3, "disagree": 0}, "mean_difference": 0.0, "mean_absolute_difference_as_percent_of_the_mean_size": 6.1, "mean_absolute_difference_in_changes_between_members_as_percent_of_their_mean_size": 15.8}, "rev-vdW-DF2 against r²SCAN+rVV10": {"on_each_member's_sign": {"agree": 3, "disagree": 0}, "on_each_pair's_order": {"agree": 2, "disagree": 0, "too_close_to_tell": 1}, "mean_difference": 0.01, "mean_absolute_difference_as_percent_of_the_mean_size": 7.1, "mean_absolute_difference_in_changes_between_members_as_percent_of_their_mean_size": 13.2}, "ωB97M-V against r²SCAN+rVV10": {"on_each_member's_sign": {"agree": 2, "disagree": 0}, "on_each_pair's_order": {"agree": 1, "disagree": 0}, "mean_difference": 0.2, "mean_absolute_difference_as_percent_of_the_mean_size": 71.4, "mean_absolute_difference_in_changes_between_members_as_percent_of_their_mean_size": 26.3}, "CCSD(T) on a cluster against r²SCAN+rVV10": {"on_each_member's_sign": {"agree": 3, "disagree": 0}, "on_each_pair's_order": {"agree": 3, "disagree": 0}, "mean_difference": 0.213, "mean_absolute_difference_as_percent_of_the_mean_size": 64.6, "mean_absolute_difference_in_changes_between_members_as_percent_of_their_mean_size": 21.1}, "RPBE against r²SCAN+rVV10": {"on_each_member's_sign": {"agree": 3, "disagree": 0}, "on_each_pair's_order": {"agree": 2, "disagree": 1}, "mean_difference": 0.463, "mean_absolute_difference_as_percent_of_the_mean_size": 140.4, "mean_absolute_difference_in_changes_between_members_as_percent_of_their_mean_size": 52.6}}}, {"quantity": "the largest rise on the whole way from the reactants to the products, any desorption included, in eV", "methods_and_checks": ["Plane-wave PAW DFT on slabs in the DFT code, with no zero-point terms. A learned potential proposed the structures, r²SCAN+rVV10 converged them, and any other method is a single point on those. This sort of step hasn't been checked against measurements. Where 17 of our saddles' energies from the gas were set against experiments, mostly for small molecules on silicon and metals, r²SCAN+rVV10 was off by 0.38 eV on average (70% of their mean size), and too low in 16. On the same structures the error was 0.30 eV (55%) in rev-vdW-DF2, 0.28 eV (51%) in RPBE. RPBE has no dispersion term, so can put a state that dispersion binds, as it does a large adsorbed molecule, far too high. The methods' agreement is therefore also counted without it. A value “on a cluster” is a hybrid's on the slab, corrected to the named method on a cluster that is cut from it, and so isn't independent of that hybrid's."], "members": [{"member": "(001)-2×1", "r²SCAN+rVV10": 0.09, "CCSD(T) on a cluster": 0.27, "HSE06-D3(BJ)": 0.09, "rev-vdW-DF2": 0.11, "RPBE": 0.66, "ωB97M-V": 0.24}, {"member": "(110)", "r²SCAN+rVV10": 0.47, "CCSD(T) on a cluster": 0.73, "HSE06-D3(BJ)": 0.5, "rev-vdW-DF2": 0.45, "RPBE": 1.03, "ωB97M-V": 0.72}, {"member": "(111)", "r²SCAN+rVV10": 0.43, "CCSD(T) on a cluster": 0.63, "HSE06-D3(BJ)": 0.4, "rev-vdW-DF2": 0.46, "RPBE": 1.18, "ωB97M-V on a cluster": 0.59}], "agreement": {"margin": 0.03, "all methods but CCSD(T) on a cluster and RPBE and ωB97M-V on a cluster": {"on_each_member's_sign": {"agree": 3, "disagree": 0}, "on_each_pair's_order": {"agree": 2, "disagree": 0, "too_close_to_tell": 1}}, "all methods": {"on_each_member's_sign": {"agree": 3, "disagree": 0}, "on_each_pair's_order": {"agree": 2, "disagree": 1}}, "HSE06-D3(BJ) against r²SCAN+rVV10": {"on_each_member's_sign": {"agree": 3, "disagree": 0}, "on_each_pair's_order": {"agree": 3, "disagree": 0}, "mean_difference": 0.0, "mean_absolute_difference_as_percent_of_the_mean_size": 6.1, "mean_absolute_difference_in_changes_between_members_as_percent_of_their_mean_size": 15.8}, "rev-vdW-DF2 against r²SCAN+rVV10": {"on_each_member's_sign": {"agree": 3, "disagree": 0}, "on_each_pair's_order": {"agree": 2, "disagree": 0, "too_close_to_tell": 1}, "mean_difference": 0.01, "mean_absolute_difference_as_percent_of_the_mean_size": 7.1, "mean_absolute_difference_in_changes_between_members_as_percent_of_their_mean_size": 13.2}, "ωB97M-V against r²SCAN+rVV10": {"on_each_member's_sign": {"agree": 2, "disagree": 0}, "on_each_pair's_order": {"agree": 1, "disagree": 0}, "mean_difference": 0.2, "mean_absolute_difference_as_percent_of_the_mean_size": 71.4, "mean_absolute_difference_in_changes_between_members_as_percent_of_their_mean_size": 26.3}, "CCSD(T) on a cluster against r²SCAN+rVV10": {"on_each_member's_sign": {"agree": 3, "disagree": 0}, "on_each_pair's_order": {"agree": 3, "disagree": 0}, "mean_difference": 0.213, "mean_absolute_difference_as_percent_of_the_mean_size": 64.6, "mean_absolute_difference_in_changes_between_members_as_percent_of_their_mean_size": 21.1}, "RPBE against r²SCAN+rVV10": {"on_each_member's_sign": {"agree": 3, "disagree": 0}, "on_each_pair's_order": {"agree": 2, "disagree": 1}, "mean_difference": 0.627, "mean_absolute_difference_as_percent_of_the_mean_size": 189.9, "mean_absolute_difference_in_changes_between_members_as_percent_of_their_mean_size": 50.0}}}, {"quantity": "the saddle's energy from the gas, in eV", "methods_and_checks": ["Plane-wave PAW DFT on slabs in the DFT code, with no zero-point terms. A learned potential proposed the structures, r²SCAN+rVV10 converged them, and any other method is a single point on those. This sort of step hasn't been checked against measurements. Where 17 of our saddles' energies from the gas were set against experiments, mostly for small molecules on silicon and metals, r²SCAN+rVV10 was off by 0.38 eV on average (70% of their mean size), and too low in 16. On the same structures the error was 0.30 eV (55%) in rev-vdW-DF2, 0.28 eV (51%) in RPBE. RPBE has no dispersion term, so can put a state that dispersion binds, as it does a large adsorbed molecule, far too high. The methods' agreement is therefore also counted without it. A value “on a cluster” is a hybrid's on the slab, corrected to the named method on a cluster that is cut from it, and so isn't independent of that hybrid's."], "members": [{"member": "(001)-2×1", "r²SCAN+rVV10": -0.2, "CCSD(T) on a cluster": -0.01, "HSE06-D3(BJ)": -0.29, "rev-vdW-DF2": -0.14, "RPBE": 0.66, "ωB97M-V": -0.07}, {"member": "(110)", "r²SCAN+rVV10": 0.07, "CCSD(T) on a cluster": 0.34, "HSE06-D3(BJ)": 0.07, "rev-vdW-DF2": 0.01, "RPBE": 1.03, "ωB97M-V": 0.31}, {"member": "(111)", "r²SCAN+rVV10": 0.15, "CCSD(T) on a cluster": 0.3, "HSE06-D3(BJ)": 0.05, "rev-vdW-DF2": 0.21, "RPBE": 1.18, "ωB97M-V on a cluster": 0.26}], "agreement": {"margin": 0.03, "all methods but CCSD(T) on a cluster and RPBE and ωB97M-V on a cluster": {"on_each_member's_sign": {"agree": 2, "disagree": 0, "too_close_to_tell": 1}, "on_each_pair's_order": {"agree": 2, "disagree": 0, "too_close_to_tell": 1}}, "all methods": {"on_each_member's_sign": {"agree": 1, "disagree": 1, "too_close_to_tell": 1}, "on_each_pair's_order": {"agree": 2, "disagree": 1}}, "HSE06-D3(BJ) against r²SCAN+rVV10": {"on_each_member's_sign": {"agree": 3, "disagree": 0}, "on_each_pair's_order": {"agree": 2, "disagree": 0, "too_close_to_tell": 1}, "mean_difference": -0.0633, "mean_absolute_difference_as_percent_of_the_mean_size": 45.2, "mean_absolute_difference_in_changes_between_members_as_percent_of_their_mean_size": 28.6}, "rev-vdW-DF2 against r²SCAN+rVV10": {"on_each_member's_sign": {"agree": 2, "disagree": 0, "too_close_to_tell": 1}, "on_each_pair's_order": {"agree": 3, "disagree": 0}, "mean_difference": 0.02, "mean_absolute_difference_as_percent_of_the_mean_size": 42.9, "mean_absolute_difference_in_changes_between_members_as_percent_of_their_mean_size": 34.3}, "ωB97M-V against r²SCAN+rVV10": {"on_each_member's_sign": {"agree": 2, "disagree": 0}, "on_each_pair's_order": {"agree": 1, "disagree": 0}, "mean_difference": 0.185, "mean_absolute_difference_as_percent_of_the_mean_size": 137.0, "mean_absolute_difference_in_changes_between_members_as_percent_of_their_mean_size": 40.7}, "CCSD(T) on a cluster against r²SCAN+rVV10": {"on_each_member's_sign": {"agree": 2, "disagree": 0, "too_close_to_tell": 1}, "on_each_pair's_order": {"agree": 2, "disagree": 1}, "mean_difference": 0.203, "mean_absolute_difference_as_percent_of_the_mean_size": 145.2, "mean_absolute_difference_in_changes_between_members_as_percent_of_their_mean_size": 34.3}, "RPBE against r²SCAN+rVV10": {"on_each_member's_sign": {"agree": 2, "disagree": 1}, "on_each_pair's_order": {"agree": 3, "disagree": 0}, "mean_difference": 0.95, "mean_absolute_difference_as_percent_of_the_mean_size": 678.6, "mean_absolute_difference_in_changes_between_members_as_percent_of_their_mean_size": 48.6}}}, {"quantity": "the adsorption energy, in eV", "methods_and_checks": ["Plane-wave PAW DFT on slabs in the DFT code, with no zero-point terms. A learned potential proposed the structures, r²SCAN+rVV10 converged them, and any other method is a single point on those. This sort of step hasn't been checked against measurements. Where 17 of our saddles' energies from the gas were set against experiments, mostly for small molecules on silicon and metals, r²SCAN+rVV10 was off by 0.38 eV on average (70% of their mean size), and too low in 16. On the same structures the error was 0.30 eV (55%) in rev-vdW-DF2, 0.28 eV (51%) in RPBE. RPBE has no dispersion term, so can put a state that dispersion binds, as it does a large adsorbed molecule, far too high. The methods' agreement is therefore also counted without it. A value “on a cluster” is a hybrid's on the slab, corrected to the named method on a cluster that is cut from it, and so isn't independent of that hybrid's."], "members": [{"member": "(001)-2×1", "r²SCAN+rVV10": -0.29, "CCSD(T) on a cluster": -0.28, "HSE06-D3(BJ)": -0.38, "rev-vdW-DF2": -0.25, "RPBE": 0.17, "ωB97M-V": -0.31}, {"member": "(110)", "r²SCAN+rVV10": -0.4, "CCSD(T) on a cluster": -0.39, "HSE06-D3(BJ)": -0.43, "rev-vdW-DF2": -0.45, "RPBE": 0.15, "ωB97M-V": -0.41}, {"member": "(111)", "r²SCAN+rVV10": -0.28, "CCSD(T) on a cluster": -0.33, "HSE06-D3(BJ)": -0.35, "rev-vdW-DF2": -0.24, "RPBE": 0.17, "ωB97M-V on a cluster": -0.33}], "agreement": {"margin": 0.03, "all methods but CCSD(T) on a cluster and RPBE and ωB97M-V on a cluster": {"on_each_member's_sign": {"agree": 3, "disagree": 0}, "on_each_pair's_order": {"agree": 2, "disagree": 0, "too_close_to_tell": 1}}, "all methods": {"on_each_member's_sign": {"agree": 0, "disagree": 3}, "on_each_pair's_order": {"agree": 0, "disagree": 0, "too_close_to_tell": 3}}, "HSE06-D3(BJ) against r²SCAN+rVV10": {"on_each_member's_sign": {"agree": 3, "disagree": 0}, "on_each_pair's_order": {"agree": 2, "disagree": 0, "too_close_to_tell": 1}, "mean_difference": -0.0633, "mean_absolute_difference_as_percent_of_the_mean_size": 19.6, "mean_absolute_difference_in_changes_between_members_as_percent_of_their_mean_size": 50.0}, "rev-vdW-DF2 against r²SCAN+rVV10": {"on_each_member's_sign": {"agree": 3, "disagree": 0}, "on_each_pair's_order": {"agree": 2, "disagree": 0, "too_close_to_tell": 1}, "mean_difference": 0.01, "mean_absolute_difference_as_percent_of_the_mean_size": 13.4, "mean_absolute_difference_in_changes_between_members_as_percent_of_their_mean_size": 75.0}, "ωB97M-V against r²SCAN+rVV10": {"on_each_member's_sign": {"agree": 2, "disagree": 0}, "on_each_pair's_order": {"agree": 1, "disagree": 0}, "mean_difference": -0.015, "mean_absolute_difference_as_percent_of_the_mean_size": 4.3, "mean_absolute_difference_in_changes_between_members_as_percent_of_their_mean_size": 9.1}, "CCSD(T) on a cluster against r²SCAN+rVV10": {"on_each_member's_sign": {"agree": 3, "disagree": 0}, "on_each_pair's_order": {"agree": 2, "disagree": 0, "too_close_to_tell": 1}, "mean_difference": -0.01, "mean_absolute_difference_as_percent_of_the_mean_size": 7.2, "mean_absolute_difference_in_changes_between_members_as_percent_of_their_mean_size": 50.0}, "RPBE against r²SCAN+rVV10": {"on_each_member's_sign": {"agree": 0, "disagree": 3}, "on_each_pair's_order": {"agree": 0, "disagree": 0, "too_close_to_tell": 3}, "mean_difference": 0.487, "mean_absolute_difference_as_percent_of_the_mean_size": 150.5, "mean_absolute_difference_in_changes_between_members_as_percent_of_their_mean_size": 83.3}}}, {"quantity": "the reaction energy, in eV", "methods_and_checks": ["Plane-wave PAW DFT on slabs in the DFT code, with no zero-point terms. A learned potential proposed the structures, r²SCAN+rVV10 converged them, and any other method is a single point on those. This sort of step hasn't been checked against measurements. Where 17 of our saddles' energies from the gas were set against experiments, mostly for small molecules on silicon and metals, r²SCAN+rVV10 was off by 0.38 eV on average (70% of their mean size), and too low in 16. On the same structures the error was 0.30 eV (55%) in rev-vdW-DF2, 0.28 eV (51%) in RPBE. RPBE has no dispersion term, so can put a state that dispersion binds, as it does a large adsorbed molecule, far too high. The methods' agreement is therefore also counted without it. A value “on a cluster” is a hybrid's on the slab, corrected to the named method on a cluster that is cut from it, and so isn't independent of that hybrid's."], "members": [{"member": "(001)-2×1", "r²SCAN+rVV10": -2.24, "CCSD(T) on a cluster": -2.23, "HSE06-D3(BJ)": -2.29, "rev-vdW-DF2": -1.81, "RPBE": -0.84, "ωB97M-V": -2.1}, {"member": "(110)", "r²SCAN+rVV10": -1.79, "CCSD(T) on a cluster": -1.67, "HSE06-D3(BJ)": -1.71, "rev-vdW-DF2": -1.65, "RPBE": -0.63, "ωB97M-V": -1.55}, {"member": "(111)", "r²SCAN+rVV10": -1.69, "CCSD(T) on a cluster": -1.59, "HSE06-D3(BJ)": -1.73, "rev-vdW-DF2": -1.35, "RPBE": -0.37, "ωB97M-V on a cluster": -1.46}], "agreement": {"margin": 0.03, "all methods but CCSD(T) on a cluster and RPBE and ωB97M-V on a cluster": {"on_each_member's_sign": {"agree": 3, "disagree": 0}, "on_each_pair's_order": {"agree": 2, "disagree": 0, "too_close_to_tell": 1}}, "all methods": {"on_each_member's_sign": {"agree": 3, "disagree": 0}, "on_each_pair's_order": {"agree": 2, "disagree": 0, "too_close_to_tell": 1}}, "HSE06-D3(BJ) against r²SCAN+rVV10": {"on_each_member's_sign": {"agree": 3, "disagree": 0}, "on_each_pair's_order": {"agree": 2, "disagree": 0, "too_close_to_tell": 1}, "mean_difference": -0.00333, "mean_absolute_difference_as_percent_of_the_mean_size": 3.0, "mean_absolute_difference_in_changes_between_members_as_percent_of_their_mean_size": 23.6}, "rev-vdW-DF2 against r²SCAN+rVV10": {"on_each_member's_sign": {"agree": 3, "disagree": 0}, "on_each_pair's_order": {"agree": 3, "disagree": 0}, "mean_difference": 0.303, "mean_absolute_difference_as_percent_of_the_mean_size": 15.9, "mean_absolute_difference_in_changes_between_members_as_percent_of_their_mean_size": 52.7}, "ωB97M-V against r²SCAN+rVV10": {"on_each_member's_sign": {"agree": 2, "disagree": 0}, "on_each_pair's_order": {"agree": 1, "disagree": 0}, "mean_difference": 0.19, "mean_absolute_difference_as_percent_of_the_mean_size": 9.4, "mean_absolute_difference_in_changes_between_members_as_percent_of_their_mean_size": 22.2}, "CCSD(T) on a cluster against r²SCAN+rVV10": {"on_each_member's_sign": {"agree": 3, "disagree": 0}, "on_each_pair's_order": {"agree": 3, "disagree": 0}, "mean_difference": 0.0767, "mean_absolute_difference_as_percent_of_the_mean_size": 4.0, "mean_absolute_difference_in_changes_between_members_as_percent_of_their_mean_size": 20.0}, "RPBE against r²SCAN+rVV10": {"on_each_member's_sign": {"agree": 3, "disagree": 0}, "on_each_pair's_order": {"agree": 3, "disagree": 0}, "mean_difference": 1.29, "mean_absolute_difference_as_percent_of_the_mean_size": 67.8, "mean_absolute_difference_in_changes_between_members_as_percent_of_their_mean_size": 43.6}}}]}